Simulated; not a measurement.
{"formula": "Li2In2SiSe6", "space_group": "Cc", "property": "point defect", "of": {"defect": "interstitial H"}, "method": {"name": "HSE06 supercell at one k-point, with the atoms held where r²SCAN+rVV10 left them after a search in PBEsol, and corrected for its size", "program": "VASP 6.6.1, with our DFT code for the band gap and the permittivities, and pydefect 0.10.1 for the correction"}, "notes": ["Charges from +1 to −1 were calculated, in a supercell of 66 atoms whose images lie 12.6 Å apart. There, at one mean-value k-point, away from Γ, VASP relaxed eleven defect structures with PBEsol, and then, with r²SCAN+rVV10, the best at each charge that the defect held. A relaxation stops, often at its first step in the second functional, once it is predicted to gain under 4 meV more in the first or 8 meV in the second, and that gain is counted. One that runs out of steps may have up to 50 meV left. The size correction (after Kumagai and Oba) uses a static permittivity of 8.8 to 10.7 by axis.", "Only its likeliest places were calculated, so a lower one may have been missed. Only the nearest neighbours are listed, so longer bonds may be left out.", "The remaining notes are on the crystal's structure and ground state.", "The gap in r²SCAN+rVV10 is typically 20 to 30% too narrow, by our tests."], "caution": "Some of these results are doubtful; see the notes after them.", "values": {"host_band_gap_eV": 2.46, "stable_charges": [1, -1], "transition_levels": [{"charges": "+1/-1", "above_valence_band_eV": 2.05, "below_conduction_band_eV": 0.4}]}, "structure": {"cell": {"a": 12.67, "b": 7.368, "c": 12.614, "beta": 109.92}, "sites": [["Li", "4a", 0, 0.1016, 0], ["Li", "4a", 0.2102, 0.3007, 0.6654], ["In", "4a", 0.0222, 0.4035, 0.3127], ["In", "4a", 0.3441, 0.0674, 0.0095], ["Si", "4a", 0.2749, 0.2328, 0.2516], ["Se", "4a", 0.0178, 0.2544, 0.4978], ["Se", "4a", 0.1979, 0.2638, 0.0627], ["Se", "4a", 0.2044, 0.0191, 0.8029], ["Se", "4a", 0.2305, 0.4795, 0.335], ["Se", "4a", 0.3959, 0.2364, 0.6222], ["Se", "4a", 0.4635, 0.2485, 0.3021]], "relaxed_in": "r²SCAN+rVV10", "starting_structure": "a measured one from the Crystallography Open Database"}, "ground_state": {"method": "r²SCAN+rVV10", "program": "our DFT code", "energy_above_hull_meV_per_atom": 0, "magnetic_order": "none"}, "notes_on_the_results": {"notes": ["VASP then ran HSE06 on four of the defect's structures and on the perfect cell, with the atoms held. Those are the states that were stable in r²SCAN or might become so, and the hybrid hasn't tested any other charge. The valence-band top is the perfect cell's highest level, moved by r²SCAN's step from its k-point to the true top, and the gap of 2.5 eV is HSE06's by our DFT code.", "As the Fermi level rises through the gap, the defect's charge goes from +1 to −1. (+1/−1) lies 2.05 eV above the valence-band top and 0.40 eV below the conduction-band bottom. It takes more than one electron at once (negative U), and there the charge 0 lies 0.17 eV higher.", "Counting from the valence-band top, the study from r²SCAN+rVV10's energies, in the same gap, has (+1/−1) at 1.96 eV.", "At a charge of +1, it has 1 Se at 1.50 Å. At a charge of −1, it has 1 Se at 1.52 Å, and one Se atom has moved 0.8 Å towards it.", "HSE06 often makes so wide a gap too narrow, by a few tenths of an eV or, in the widest, by over 2 eV, so levels may lie further from one edge or both than is given, and one just inside the true gap may be missed."], "on_the_method": {"known_error": "This sort of defect wasn't checked systematically, but donors' levels deeper than 0.1 eV were 0.3 eV from measured ones on average, and anion vacancies' 0.5 eV."}}, "run_times": {"this_property": ["Our DFT code, r²SCAN single point (22 atoms, 24 k-points): 23 s on 4 vCPUs (AMD EPYC).", "Our DFT code, r²SCAN single point (22 atoms, 75 k-points): 15 s on 16 vCPUs (AMD EPYC).", "Our DFT code, r²SCAN single point with band energies (22 atoms, 24 k-points, bands at 54 k-points): 36 s on 16 vCPUs (Intel Xeon).", "Our DFT code, r²SCAN single point with band energies (22 atoms, 24 k-points, bands at 5 k-points): 22 s on 4 vCPUs (AMD EPYC).", "Our DFT code, HSE06 single point (22 atoms, 24 k-points): 2.8 min on 32 vCPUs (Intel Xeon).", "Our DFT code, r²SCAN single point with band energies (22 atoms, 32 k-points, bands at 4 k-points): 57 s on 4 vCPUs (Intel Xeon).", "Our DFT code, r²SCAN DFPT Γ-point phonons, permittivity and Born charges with their ground state (22 atoms, 30 k-points, further k-points of its own for the field's response): 7.0 min on 16 vCPUs (Intel Xeon).", "pydefect, finite-size charge corrections, 20 runs: 2 to 3 s each on 4 vCPUs (Intel Xeon), summing to 42 s.", "Its runs, timed or not, include those on the perfect crystal, and the semilocal search for the defect's structures."]}}